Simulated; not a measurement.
{"formula": "TbTmS2Cl2", "space_group": "Pmm2", "property": "relaxed structure and formation energy", "method": {"name": "r²SCAN+rVV10", "program": "our DFT code", "known_error": "On layered crystals in our tests, it missed measured formation enthalpies by 0.08 eV per atom and volumes by 1.9% on average. Its competing phases and elements may have used any of our builds. Put on one zero, their energies agreed within 0.13 meV per atom in nine of ten, but about one magnetic run in fifty ended in another state."}, "notes": ["A learned potential took the relaxation's first steps, and DFT finished it. No distortion of lower symmetry was looked for, except any that an order of spins or orbitals brings, so the crystal may be unstable against one.", "The hull is built from a list of measured and predicted phases of these elements, in the same method. Most of those were relaxed by a learned potential and then loosely by DFT, which in a few left the potential's cell as it was.", "A label such as S1 counts that element's sites, in the structure's order.", "Our list of phases has no other structure of this formula, so none was compared.", "Tb and Tm are calculated as trivalent, with their 4f electrons held in the core, so those moments and levels are left out. Their PAW files are pslibrary's, regenerated with an added f projector that was set by agreement with VASP.", "Holding 4f in the core leaves false steps in formation energy from one lanthanide to the next. The energy above the hull mostly cancels these steps. A frozen 4f shell overstates the lanthanides' contraction. In our r²SCAN tests against measured cells, insulators' volumes were typically 2% too large with Pr or Nd and 1 to 2% too small with Dy to Tm, against 0.5% too large with Y, La or Lu. Tm's empty 4f level may really lie below the conduction band, and narrow the gap.", "The gap in r²SCAN+rVV10 is usually too narrow, unless a real 4f level lies inside it."], "caution": "Some of these results are doubtful; see the notes after them.", "structure": {"cell": {"a": 3.957, "b": 5.314, "c": 7.433}, "sites": [["Tb", "1a", 0, 0, 0], ["Tm", "1d", 0.5, 0.5, 0.3101], ["S", "1b", 0, 0.5, 0.0626], ["S", "1c", 0.5, 0, 0.2573], ["Cl", "1b", 0, 0.5, 0.5416], ["Cl", "1c", 0.5, 0, 0.7604]], "relaxed_in": "r²SCAN+rVV10", "before_relaxation": {"source": "a calculated one from the Open Quantum Materials Database", "space_group": "Pmm2", "cell": {"a": 3.974, "b": 5.334, "c": 8.394}, "sites": [["Tb", "1a", 0, 0, 0], ["Tm", "1d", 0.5, 0.5, 0.2782], ["S", "1b", 0, 0.5, 0.0586], ["S", "1c", 0.5, 0, 0.2284], ["Cl", "1b", 0, 0.5, 0.4849], ["Cl", "1c", 0.5, 0, 0.7864]]}}, "values": {"formation_energy_eV_per_atom": -2.545, "energy_above_hull_meV_per_atom": 20, "band_gap_eV": 3.17, "gap_is_direct": true, "least_direct_gap_eV": 3.17, "density_g_per_cm3": 4.92, "volume_Å3_per_atom": 26.05, "magnetic_order_without_4f_moments": "none", "dimensions_of_bonding": 2, "is_polar": true, "nearest_neighbours_Å": {"Tm–Cl": 2.62, "Tb–Cl": 2.66, "Tm–S": 2.69, "Tb–S": 2.7}, "neighbours": {"Tb": "2 Cl at 2.66 Å and 4 S (2 at 2.70 and 2 at 2.75 Å) [TbCl₂S₄ octahedron, angles 83 to 97°]", "Tm": "2 Cl at 2.62 Å and 4 S (2 at 2.69 and 2 at 2.70 Å) [TmCl₂S₄ octahedron, angles 84 to 98°]", "S1": "2 Tb at 2.70 Å and 2 Tm at 2.70 Å", "S2": "2 Tm at 2.69 Å and 2 Tb at 2.75 Å", "Cl1": "2 Tm at 2.62 Å (98° apart)", "Cl2": "2 Tb at 2.66 Å (96° apart)"}, "shortest_distances_of_other_pairs_Å": {"Tb–Tb": 3.96, "Tm–Tm": 3.96}, "lowest_mixture_of_other_formulas": [{"formula": "Tb3S2Cl5", "space_group": "Pnma", "share_of_atoms": 0.476, "formation_energy_eV_per_atom": -2.638, "structure_is_by_analogy": true}, {"formula": "TmSCl", "space_group": "Pmmn", "share_of_atoms": 0.286, "formation_energy_eV_per_atom": -2.554, "structure_is_by_analogy": true}, {"formula": "TbTm3S6", "space_group": "P2_1/m", "share_of_atoms": 0.238, "formation_energy_eV_per_atom": -2.436, "structure_is_by_analogy": true}], "energy_above_that_mixture_meV_per_atom": 20}, "notes_on_the_results": {"notes": ["The crystal's relaxation moved far from the starting structure.", "Through its 4 S and 2 Cl, Tb shares edges with 2 Tb and 4 Tm, and corners with 2 Tb (Tb–S–Tb 160°). Through its 4 S and 2 Cl, Tm shares edges with 4 Tb and 2 Tm, and corners with 2 Tm (Tm–S–Tm 163°).", "The strongest bonds, judged by their lengths, form layers, and the shortest contact between those is Cl–Cl at 3.69 Å.", "The formation energy is relative to hcp Tb (taken without spin, though weak 5d moments would lower that metal by about 20 meV per atom in r²SCAN with 4f frozen), hcp Tm (taken without spin, though weak 5d moments would lower that metal by about 25 meV per atom in r²SCAN with 4f frozen), orthorhombic S₈ and Cl₂ molecules.", "No moments survive from a start with parallel spins.", "The band gap is direct, at Γ. The valence bands are as high at the zone-boundary point k = (0, 0, 0.5), to within 0.01 eV. Here k is in the reciprocal axes of the conventional cell."]}, "run_times": {"relaxation_and_ground_state": ["The learned potential PET-OMat, first guess at the structure, which DFT may not use (6 atoms): 11 s on 4 vCPUs (AMD EPYC).", "Our DFT code, r²SCAN+rVV10 single point (6 atoms, 48 k-points, spin-polarised): 16 s on 4 vCPUs (Intel Xeon).", "Our DFT code, r²SCAN+rVV10 relaxation, 2 runs (6 atoms): 10 s (72 k-points, 2 steps) and 18 s (48 k-points, 8 steps) on 4 vCPUs (Intel Xeon).", "Our DFT code, r²SCAN+rVV10 relaxation (6 atoms, 240 k-points, 2 steps): 6 s on 16 vCPUs (Intel Xeon).", "Our DFT code, r²SCAN+rVV10 single point with band energies, 2 runs (6 atoms, 72 k-points): 16 s (bands at 8 k-points) and 27 s (bands at 91 k-points) on 4 vCPUs (Intel Xeon).", "Together these used 8.1 vCPU-minutes."]}}